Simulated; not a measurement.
{"formula": "BaLa4Cu4FeO13", "space_group": "P4/m", "property": "band gap", "method": {"name": "HSE06, without phonons or spin–orbit coupling", "program": "dft", "known_error": "In our tests HSE06 left no gap in two magnets that are measured to have one of about 1 eV or more."}, "notes": ["The calculation keeps the crystal's symmetry, so it could miss a gap that needs orbitals or charges to order, or atoms to pair.", "The remaining notes are on the crystal's structure and ground state.", "r²SCAN+U can choose the wrong magnetic order, or give one to a crystal that really has none."], "caution": "Some of these results are doubtful; see the notes after them.", "structure": {"cell": {"a": 8.601, "c": 3.917}, "sites": [["Ba", "1a", 0, 0, 0], ["La", "4j", 0.2114, 0.3741, 0], ["Cu", "4k", 0.0883, 0.6686, 0.5], ["Fe", "1d", 0.5, 0.5, 0.5], ["O", "1c", 0.5, 0.5, 0], ["O", "4j", 0.0877, 0.6587, 0], ["O", "4k", 0.1056, 0.2342, 0.5], ["O", "4k", 0.2763, 0.5568, 0.5]], "relaxed_in": "r²SCAN+U (U = 2.5 eV on Fe)", "starting_structure": "a calculated one from the Open Quantum Materials Database"}, "values": {"band_gap_eV": 0.0, "sizes_of_the_largest_moments_within_atomic_spheres_μB": {"Fe": 3.92, "Cu": 0.66}}, "ground_state": {"method": "r²SCAN+U", "program": "dft", "energy_above_hull_meV_per_atom": 0, "band_gap_eV": 0.0, "magnetic_order": "antiferromagnetic"}, "notes_on_the_results": {"notes": ["HSE06's run for the gap ends with other moments than the ground state's: the net moment per formula unit goes from 0.00 to 1.00 μB.", "The remaining notes are on the crystal's structure and ground state.", "The ground state's Fermi level lies about 0.3 eV below a gap of about 0.5 eV, with 2 holes between them for every 46 atoms.", "The crystal comes out as a metal with its U, which suits insulators: a U favours moments, and an order of charges or orbitals that would open a gap can be missed."]}, "run_times": {"this_property": ["HSE06 single point with band energies, 2 runs (46 atoms, 24 k-points, bands at 3 k-points, spin-polarised): 21 to 26 min each on 32 vCPUs (AMD EPYC).", "PBEsol+U single point, 2 runs (46 atoms, 2×2×2 k-mesh, spin-polarised): 22 to 32 s each on 4 vCPUs (AMD EPYC).", "PBEsol+U search for the lowest filling of the orbitals (46 atoms, 2×2×2 k-mesh, spin-polarised, light settings): 2.1 min on 16 vCPUs (AMD EPYC).", "Together these used 26 vCPU-hours."]}}